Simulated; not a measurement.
{"material": "amorphous Nb₃₂Ba₉Te₅₉ oxide", "nominal_atomic_percent": {"Ba": 2.93, "Nb": 10.42, "O": 67.43, "Te": 19.22}, "how_its_cells_were_made": "The learned potential PET-MAD-S 1.6 cooled 6 melts of about 99 atoms (starting temperature 3500 to 4100 K) at 76 to 90 K/ps, with its pressure corrected to DFT's, to 45% of their starting temperature, and then to 300 K in a few ps. VASP, in r²SCAN+rVV10 without spin, then relaxed each glass's atoms and volume at 0 K. Springs kept the hot anions from pairing. So fast a quench leaves more disorder than a real glass has, and the composition may really crystallise or unmix.", "cell": "Number 5 of 6. One cell's values scatter about the glass's.", "atoms_in_the_cell": {"Ba": 2, "Nb": 12, "O": 70, "Te": 19}, "structure": {"method": "A learned potential's quench, last relaxed in r²SCAN+rVV10 by our DFT code.", "cubic_cell_side_angstrom": 11.632, "positions_angstrom": {"Ba": [[10.29, 8.95, 10.77], [3.59, 2.16, 11.53]], "Nb": [[1.35, 6.51, 1.64], [8.63, 3.92, 3.99], [0.48, 5.72, 10.09], [2.63, 10.13, 2.0], [4.99, 0.31, 3.77], [1.98, 6.54, 6.9], [3.82, 8.33, 4.88], [4.14, 5.93, 0.19], [1.35, 9.78, 6.69], [9.27, 6.37, 7.98], [6.93, 7.07, 5.03], [0.79, 0.22, 9.56]], "O": [[6.38, 0.53, 5.29], [1.98, 9.25, 4.94], [6.07, 6.55, 9.01], [1.9, 0.5, 1.36], [11.55, 1.28, 11.06], [0.99, 7.69, 10.04], [9.54, 4.42, 2.39], [5.01, 4.23, 1.3], [1.25, 5.38, 8.44], [5.92, 6.49, 0.46], [1.18, 5.05, 5.86], [8.62, 1.21, 0.06], [8.07, 5.07, 8.51], [11.55, 3.95, 10.46], [10.39, 6.33, 9.55], [1.4, 10.27, 8.53], [3.82, 1.74, 5.06], [0.71, 7.81, 6.96], [2.86, 3.24, 2.35], [9.76, 8.79, 2.41], [8.07, 7.42, 6.7], [0.88, 10.4, 11.0], [9.85, 8.35, 8.11], [6.11, 2.27, 10.72], [9.04, 1.93, 3.66], [5.88, 3.65, 8.21], [2.36, 1.06, 9.57], [11.13, 10.16, 6.45], [10.63, 3.62, 4.91], [6.09, 5.43, 6.04], [1.88, 5.63, 11.53], [5.13, 1.9, 2.64], [4.61, 0.25, 7.53], [10.14, 8.01, 5.15], [10.31, 5.53, 6.8], [1.82, 8.35, 0.81], [9.5, 10.9, 4.33], [4.7, 10.24, 5.22], [5.93, 10.9, 2.66], [5.44, 7.97, 6.44], [0.44, 7.51, 3.03], [3.29, 11.38, 3.3], [2.93, 6.7, 5.21], [4.44, 4.7, 10.41], [0.26, 2.52, 1.71], [8.91, 4.64, 11.37], [6.97, 8.18, 2.02], [3.09, 8.54, 7.03], [7.57, 8.79, 4.45], [2.07, 11.55, 6.26], [8.22, 7.36, 11.08], [3.16, 6.21, 1.95], [3.63, 6.26, 7.98], [11.5, 1.25, 8.2], [1.23, 2.42, 5.93], [0.65, 10.15, 2.19], [3.83, 7.46, 10.84], [8.01, 9.86, 0.52], [3.53, 8.79, 3.03], [0.75, 4.96, 2.57], [11.07, 6.33, 0.55], [6.87, 3.63, 3.52], [0.1, 0.8, 3.64], [9.48, 2.53, 9.45], [7.62, 0.47, 9.07], [8.14, 3.49, 6.0], [5.31, 7.25, 4.1], [3.57, 10.25, 0.46], [10.15, 11.14, 9.44], [8.13, 5.83, 4.27]], "Te": [[7.95, 9.77, 2.6], [4.73, 7.76, 8.22], [6.28, 3.63, 6.31], [4.76, 3.72, 3.04], [1.17, 3.25, 3.21], [10.18, 2.77, 11.24], [9.51, 0.89, 8.4], [11.19, 9.04, 3.7], [5.86, 10.91, 6.61], [7.02, 0.67, 10.91], [2.85, 1.57, 6.64], [9.35, 9.15, 6.44], [10.19, 0.93, 4.76], [2.28, 9.0, 10.65], [6.46, 4.76, 9.69], [11.55, 3.83, 6.56], [9.25, 5.88, 1.07], [6.74, 8.3, 0.09], [0.07, 0.48, 1.59]]}}, "density": {"method": "The volume that VASP's r²SCAN+rVV10 gave after the learned potential's quench.", "known_error": "It was 4% from the measured density (root mean square) in 45 oxide glasses and dense films.", "g_per_cm3": 5.2}, "thermal_conductivity": {"method": "Calculated by the harmonic theory of Allen and Feldman, in r²SCAN+rVV10 without spin, by our plane-wave PAW DFT code. That relaxed the cell's atoms again at its volume, to 0.003 eV/Å, and found its force constants by perturbation theory, at 500 eV and Γ. They were interpolated to 4×4×4 wavevectors, with the long-ranged forces of the Born charges. A mode's diffusivity sums its couplings to the others by the heat flux, and we gave that sum's delta function a Gaussian's standard deviation of 0.95 meV, which is four spacings of the lower half of the modes. The modes have Bose–Einstein statistics, and the structure is frozen at every temperature. Anharmonicity, the long free paths of sound waves, any electrons' heat and a film's interfaces are left out.", "known_error": "It usually reads low, and it failed its check on films. For about 55 bulk oxide glasses at room temperature, it gave a median 0.8 of the measured value, and 0.65 to 1.1 for eight in ten. About a quarter of those were measured as diffusivities, which we multiplied by our own heat capacities. For 19 oxide and nitride films the median was 0.8 too, but that range was 0.5 to 1.6, and it predicted the changes between one laboratory's films no better than assuming none. In–Zn and In–Ga–Zn oxides read 0.45 to 0.75, and no oxide of Hf or Zr could be checked. Other temperatures are nearly unchecked, and the cold values can be much lower still, as Si₃N₄'s was at 100 K.", "at_300_k_w_per_m_k": 0.585, "along_x_y_and_z_at_300_k_w_per_m_k": [0.636, 0.6, 0.519], "by_temperature_w_per_m_k": {"100 K": 0.309, "150 K": 0.416, "200 K": 0.492, "250 K": 0.546, "300 K": 0.585, "400 K": 0.635, "500 K": 0.663, "600 K": 0.68}}, "dielectric_response": {"method": "Perturbation theory in r²SCAN+rVV10 by our DFT code, on a shifted 2×2×2 mesh, with the ions' part from the harmonic modes at Γ. One soft mode can dominate that part in a cell.", "known_error": "These weren't themselves checked against measurements. In 356 oxide cells both constants were a median 2% above those of a method in VASP, whose static constant erred by about 25% against measured oxides. That one was 1.6 to 1.8 times too high for five of nine films with much La or Zr, and only 0.4 to 0.6 of the four highest measured constants, those of Nb₂O₅, SrTa₂O₆, LaLuO₃ and a bismuth borate.", "electronic_dielectric_constant": 4.63, "static_dielectric_constant": 28.7, "mean_born_charges_e": {"Ba": 2.95, "Nb": 6.29, "O": -2.37, "Te": 4.44}}, "run_times": ["r²SCAN+rVV10 relaxation, perturbation theory with a field and Allen–Feldman sums in our DFT code (103 atoms): 974 s on 16 vCPUs (AMD EPYC)."]}